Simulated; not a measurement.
{"formula": "NaH4F5", "space_group": "I4_1/a", "property": "refractive index and optical absorption", "method": {"name": "r²SCAN by independent particles, moved to HSE06's gap, without excitons, local fields, phonons or spin–orbit coupling", "program": "dft", "known_error": "In our tests on 54 crystals with direct gaps over 1.2 eV, it missed the refractive index measured below the gap by 3% on average, while Abbe numbers were about a quarter too high, and absorption near the edge was often only half the measured."}, "notes": ["The onsets rest on HSE06's gap, which is too narrow in such halides, and leave out excitons, which lower a real edge and so take back part of that error. In our tests on five, that gap lay from 1.5 eV under the measured edge of absorption to 0.3 above it.", "The remaining notes are on the crystal's structure and ground state.", "The gap of a halide in r²SCAN is typically 25 to 35% too narrow, by our tests."], "structure": {"origin_choice": 2, "cell": {"a": 5.938, "c": 11.539}, "sites": [["Na", "4a", 0, 0.25, 0.125], ["H", "16f", 0.1219, 0.0775, 0.6889], ["F", "4b", 0, 0.25, 0.625], ["F", "16f", 0.2126, 0.0442, 0.9801]], "relaxed_in": "r²SCAN", "starting_structure": "a calculated one from the Open Quantum Materials Database"}, "values": {"refractive_index_at_long_wavelengths": 1.29, "electronic_permittivity": 1.67, "refractive_index_at_589_nm": 1.3, "refractive_index_at_589_nm_by_polarisation": {"across c": 1.3, "along c": 1.29}, "birefringence_at_long_wavelengths": 0.014, "birefringence_at_589_nm": 0.014, "abbe_number": 130, "onset_of_direct_absorption_at_1_per_μm_eV": 10.03, "onset_above_band_gap_eV": 0.13, "onset_of_direct_absorption_at_10_per_μm_eV": 10.66, "direct_absorption_at_589_nm_per_μm": 0, "efficiency_of_an_ideal_solar_cell_0.5_μm_thick_by_direct_absorption_percent": 0.0}, "ground_state": {"method": "r²SCAN", "program": "dft", "energy_above_hull_meV_per_atom": 0, "magnetic_order": "none"}, "notes_on_the_results": {"notes": ["Every transition is moved up by 1.52 eV, which makes the least direct gap 9.90 eV, as in HSE06. That is also its band gap.", "The transition across r²SCAN's least direct gap, at Γ, is forbidden or nearly so: its Kane energy 2|p|²/m is under 0.01 eV. The first transition at that point whose mean Kane energy is 1 eV or more lies 0.11 eV higher.", "The polarisations' onsets lie close together: their spread, from where one reaches 1 per μm to where all do, is 0.08 eV.", "Up to 17 eV, the mean ε₂, smoothed by 0.1 eV, has a peak of 1.0 at 15.6 eV."]}, "run_times": {"this_property": ["HSE06 single point with band energies (20 atoms, 32 k-points, bands at 3 k-points): 10 s on 16 vCPUs (AMD EPYC).", "r²SCAN single point with independent-particle optics (20 atoms, 75 k-points, 107 bands, k·p interpolation between the k-points): 58 s on 4 vCPUs (Intel Xeon).", "r²SCAN single point with independent-particle optics (20 atoms, 75 k-points, 1 k-point for the optics, 41 empty bands): 15 s on 4 vCPUs (Intel Xeon).", "Together these used 7.5 vCPU-minutes."]}}